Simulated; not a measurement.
{"material": "amorphous SrO on InAs", "family": "amorphous insulators on silicon, germanium and other cubic channels", "design": {"channel": "InAs", "host": "Sr", "guest": null, "share": 0.1, "nitrogen": 0}, "what": "one periodic stack of amorphous SrO and InAs(001), with two interfaces", "formula": "In48Sr75As40O87", "method": "A stack is periodic, with two abrupt interfaces on InAs(001), and has no native oxide, interlayer, hydrogen or fixed charge. Both of the channel's faces end in In. The insulator has just enough extra anions to take the electrons of the faces' cut bonds. The insulator was melted and quenched between the faces by the learned potential PET-MAD, with every mass set to 25 u, under restraints that keep the channel whole, its back bonds free of anions, the anions apart and the film unpolarised. Then r²SCAN relaxed it for up to about eight steps at one k-point, with the channel's inner planes held, and lined up the two sides by the potentials at their atoms. The insulator's edges are medians over 6 cells of the glass alone, which PET-MAD quenched and r²SCAN relaxed. They are from PBE0 with 1/ε∞ of exact exchange, in one snapshot of PET-MAD's zero-point and 300 K vibrations. The channel's edges are HSE06's at r²SCAN's lattice, with the valence edge raised as spin–orbit coupling raises r²SCAN's. The code is our DFT code, but for the channel's lattice and spin–orbit shift and the glass's ε∞, which are VASP's.", "check_against_measurements": {"summary": "This method failed its check, against internal photoemission from one group on 12 channels and photoemission from seven groups on silicon. Between channels, a change in the insulator's conduction edge over the channel's valence edge was 0.68 eV off (root mean square), where 0.5 was allowed and predicting no change gives 0.70. A change of insulator was 0.69 eV off for electrons, against 0.64, and 0.87 for holes, against 0.92. Without silica, both were about twice as far off as predicting no change. Against internal photoemission, the conduction edges of insulators other than silica lay 0.5 eV too low on silicon, on average, and 0.5 eV too high on germanium. Barriers for holes were 0.7 eV too high on average, and Al₂O₃'s and HfO₂'s on silicon 0.9 to 2.3 eV too high. Nine of the alloy channels weren't compared, SiGe among them. The channel's gap, which the barrier for electrons subtracts, is unchecked, as are the density, the permittivity and the bonds.", "properties": {}}, "caveats": ["The potential feels no long-range field, and it sets where the ions near the interface end up, and so the interface's dipole. Melting eight pairs again in r²SCAN moved their mean barriers by up to 0.7 eV, and the standard errors leave that out.", "A stack has a gap if r²SCAN gives it over 0.3 eV at its one k-point. The others are averaged in, and the mean is unsound if they are the majority.", "By our own rule, a cell is partly crystallised if its cations' strongest Bragg peak is over half a perfect crystal's. Glassy ones have 0.15 to 0.4 of it, and some lie between.", "The hybrid's gaps of these glasses can miss those of real films by about 2 eV either way. Silica's is 9.9 eV against a measured 8.9 (Afanas'ev and Stesmans, 2000)."], "this_stack": {"electron_barrier_ev": 2.399, "hole_barrier_ev": 1.49, "r2scan_gap_at_one_k_point_ev": 1.116}, "mean_of_all_stacks": {"electron_barrier_ev": 2.475, "hole_barrier_ev": 1.414, "percent_with_a_gap": 90.0}, "partly_crystallised": false, "strongest_bragg_peak_of_the_cations": 0.267, "mean_atom_of_the_channel_faces": {"bonds_to_insulator_anions": 2.062, "bonds_to_insulator_cations": 0.0, "bonds_along_the_face": 0.0, "share_with_under_four_bonds": 0.0}, "largest_force_left_ev_angstrom": 0.061, "quench_ps": 13.8, "structure_from_learned_potential": {"lattice_angstrom": [[12.219, 0.0, 0.0], [0.0, 12.219, 0.0], [0.0, 0.0, 40.466]], "sites_fractional": [["In", 0.029, 0.0367, 0.3803], ["In", 0.2388, 0.2389, 0.3809], ["In", 0.9904, 0.4903, 0.3728], ["In", 0.2874, 0.7735, 0.3785], ["In", 0.4878, 0.9713, 0.3793], ["In", 0.7644, 0.2754, 0.3764], ["In", 0.5068, 0.5229, 0.3777], ["In", 0.7439, 0.7327, 0.3743], ["As", 0.1332, 0.3746, 0.34], ["As", 0.3729, 0.1166, 0.3437], ["As", 0.1323, 0.8838, 0.344], ["As", 0.3749, 0.6297, 0.3378], ["As", 0.6122, 0.373, 0.3418], ["As", 0.8765, 0.1287, 0.3416], ["As", 0.632, 0.8771, 0.3402], ["As", 0.8819, 0.6289, 0.3364], ["In", 0.0014, 0.2521, 0.3021], ["In", 0.2507, 0.0012, 0.302], ["In", 0.0089, 0.7593, 0.3019], ["In", 0.2511, 0.5017, 0.3011], ["In", 0.4942, 0.2436, 0.3029], ["In", 0.7548, 0.0041, 0.302], ["In", 0.5041, 0.753, 0.3012], ["In", 0.7465, 0.498, 0.3024], ["As", 0.125, 0.125, 0.2642], ["As", 0.375, 0.375, 0.2642], ["As", 0.125, 0.625, 0.2642], ["As", 0.375, 0.875, 0.2642], ["As", 0.625, 0.125, 0.2642], ["As", 0.875, 0.375, 0.2642], ["As", 0.625, 0.625, 0.2642], ["As", 0.875, 0.875, 0.2642], ["In", 0.0, 0.0, 0.2265], ["In", 0.25, 0.25, 0.2265], ["In", 0.0, 0.5, 0.2265], ["In", 0.25, 0.75, 0.2265], ["In", 0.5, 0.0, 0.2265], ["In", 0.75, 0.25, 0.2265], ["In", 0.5, 0.5, 0.2265], ["In", 0.75, 0.75, 0.2265], ["As", 0.125, 0.375, 0.1887], ["As", 0.375, 0.125, 0.1887], ["As", 0.125, 0.875, 0.1887], ["As", 0.375, 0.625, 0.1887], ["As", 0.625, 0.375, 0.1887], ["As", 0.875, 0.125, 0.1887], ["As", 0.625, 0.875, 0.1887], ["As", 0.875, 0.625, 0.1887], ["In", 0.0, 0.25, 0.151], ["In", 0.25, 0.0, 0.151], ["In", 0.0, 0.75, 0.151], ["In", 0.25, 0.5, 0.151], ["In", 0.5, 0.25, 0.151], ["In", 0.75, 0.0, 0.151], ["In", 0.5, 0.75, 0.151], ["In", 0.75, 0.5, 0.151], ["As", 0.125, 0.125, 0.1132], ["As", 0.375, 0.375, 0.1132], ["As", 0.125, 0.625, 0.1132], ["As", 0.375, 0.875, 0.1132], ["As", 0.625, 0.125, 0.1132], ["As", 0.875, 0.375, 0.1132], ["As", 0.625, 0.625, 0.1132], ["As", 0.875, 0.875, 0.1132], ["In", 0.004, 0.9965, 0.0745], ["In", 0.2568, 0.2422, 0.0747], ["In", 0.0003, 0.4985, 0.0763], ["In", 0.2537, 0.7444, 0.0738], ["In", 0.5, 0.0007, 0.0742], ["In", 0.7488, 0.2533, 0.0736], ["In", 0.499, 0.4996, 0.0727], ["In", 0.7455, 0.7551, 0.075], ["As", 0.126, 0.3695, 0.0397], ["As", 0.383, 0.1252, 0.0316], ["As", 0.1328, 0.8727, 0.0354], ["As", 0.3672, 0.6118, 0.0318], ["As", 0.6268, 0.3815, 0.0318], ["As", 0.8805, 0.1267, 0.0371], ["As", 0.6204, 0.8743, 0.0339], ["As", 0.8735, 0.6254, 0.0387], ["In", 0.0003, 0.2628, 0.999], ["In", 0.2837, 0.9699, 0.9959], ["In", 0.0126, 0.7279, 0.0015], ["In", 0.215, 0.4954, 0.9944], ["In", 0.5184, 0.2453, 0.9915], ["In", 0.7354, 0.0252, 0.0007], ["In", 0.4871, 0.7487, 0.996], ["In", 0.7751, 0.4964, 0.9959], ["O", 0.2423, 0.766, 0.5305], ["O", 0.2829, 0.7972, 0.7491], ["Sr", 0.8668, 0.5551, 0.5695], ["O", 0.9513, 0.1968, 0.7198], ["O", 0.9611, 0.9676, 0.4217], ["O", 0.6888, 0.1177, 0.7574], ["Sr", 0.6722, 0.7837, 0.7012], ["O", 0.5454, 0.8992, 0.7267], ["O", 0.8168, 0.4671, 0.7042], ["O", 0.0515, 0.5802, 0.5471], ["O", 0.7357, 0.2722, 0.5294], ["Sr", 0.3518, 0.1272, 0.8408], ["Sr", 0.5718, 0.5171, 0.7013], ["O", 0.4672, 0.2826, 0.826], ["O", 0.7425, 0.2239, 0.4248], ["Sr", 0.8085, 0.2321, 0.9422], ["Sr", 0.754, 0.2775, 0.7136], ["Sr", 0.5353, 0.96, 0.4762], ["Sr", 0.3756, 0.4079, 0.7559], ["Sr", 0.2817, 0.7334, 0.4736], ["Sr", 0.0511, 0.7836, 0.5431], ["O", 0.1022, 0.1695, 0.403], ["Sr", 0.4247, 0.4508, 0.479], ["Sr", 0.3379, 0.7858, 0.8351], ["O", 0.2056, 0.7151, 0.4178], ["Sr", 0.029, 0.9922, 0.4788], ["Sr", 0.6344, 0.9398, 0.7799], ["Sr", 0.0305, 0.9739, 0.8322], ["O", 0.5581, 0.3362, 0.7314], ["Sr", 0.6098, 0.5435, 0.9192], ["Sr", 0.5354, 0.2036, 0.5343], ["O", 0.0098, 0.0006, 0.8915], ["Sr", 0.2204, 0.1913, 0.7075], ["O", 0.2291, 0.9659, 0.8271], ["O", 0.0101, 0.1923, 0.9529], ["O", 0.234, 0.1913, 0.8845], ["O", 0.2806, 0.7925, 0.8922], ["Sr", 0.8973, 0.8227, 0.6423], ["O", 0.8696, 0.3936, 0.3934], ["O", 0.2808, 0.2685, 0.6549], ["Sr", 0.9515, 0.2716, 0.4391], ["O", 0.7169, 0.8618, 0.6259], ["O", 0.6458, 0.6428, 0.7412], ["Sr", 0.6746, 0.6661, 0.6143], ["O", 0.553, 0.6795, 0.6608], ["O", 0.7929, 0.9837, 0.9541], ["O", 0.24, 0.5386, 0.4794], ["Sr", 0.7605, 0.0143, 0.4228], ["Sr", 0.5166, 0.8692, 0.6341], ["O", 0.9835, 0.6025, 0.7516], ["O", 0.9167, 0.1417, 0.8369], ["O", 0.4539, 0.2769, 0.946], ["O", 0.5191, 0.2763, 0.4779], ["Sr", 0.6037, 0.0272, 0.9252], ["Sr", 0.7292, 0.0604, 0.6391], ["O", 0.782, 0.2476, 0.6532], ["Sr", 0.7279, 0.2833, 0.5903], ["O", 0.1743, 0.4011, 0.9547], ["O", 0.7259, 0.9547, 0.4763], ["Sr", 0.9516, 0.627, 0.6941], ["O", 0.443, 0.0311, 0.8881], ["O", 0.2731, 0.5316, 0.6103], ["O", 0.0418, 0.3908, 0.6617], ["Sr", 0.9843, 0.4728, 0.9387], ["O", 0.6467, 0.5529, 0.4729], ["Sr", 0.1583, 0.9612, 0.6374], ["Sr", 0.2321, 0.4453, 0.6754], ["O", 0.6814, 0.863, 0.8963], ["O", 0.1969, 0.3814, 0.7319], ["Sr", 0.5572, 0.693, 0.4391], ["O", 0.4765, 0.7748, 0.4902], ["Sr", 0.0114, 0.7629, 0.4183], ["Sr", 0.653, 0.7634, 0.8465], ["O", 0.7954, 0.8649, 0.8115], ["Sr", 0.7926, 0.0833, 0.5174], ["Sr", 0.9352, 0.3161, 0.5276], ["O", 0.4203, 0.8391, 0.4033], ["O", 0.3686, 0.8432, 0.971], ["O", 0.9306, 0.9398, 0.5274], ["O", 0.8924, 0.625, 0.6282], ["O", 0.7729, 0.0767, 0.5799], ["O", 0.9099, 0.3475, 0.8993], ["Sr", 0.9756, 0.1969, 0.6581], ["Sr", 0.2014, 0.6246, 0.7393], ["O", 0.8018, 0.341, 0.7791], ["O", 0.3302, 0.3254, 0.4133], ["O", 0.9795, 0.7955, 0.9561], ["Sr", 0.0051, 0.3854, 0.7304], ["Sr", 0.0442, 0.5626, 0.4848], ["O", 0.5117, 0.8262, 0.8105], ["O", 0.4425, 0.5024, 0.5364], ["Sr", 0.7884, 0.3121, 0.8576], ["Sr", 0.8804, 0.1491, 0.7788], ["O", 0.1164, 0.6195, 0.9762], ["Sr", 0.9158, 0.795, 0.7679], ["Sr", 0.477, 0.4533, 0.5919], ["Sr", 0.3462, 0.6659, 0.6576], ["O", 0.5575, 0.0431, 0.4194], ["O", 0.3839, 0.5626, 0.7928], ["O", 0.0223, 0.5541, 0.4189], ["Sr", 0.0963, 0.6384, 0.6187], ["O", 0.7709, 0.7128, 0.5431], ["Sr", 0.772, 0.7797, 0.9463], ["Sr", 0.5324, 0.1051, 0.7169], ["Sr", 0.6948, 0.8916, 0.565], ["O", 0.5108, 0.2651, 0.5892], ["O", 0.9521, 0.1658, 0.489], ["O", 0.3771, 0.5507, 0.7091], ["O", 0.5301, 0.0074, 0.533], ["Sr", 0.5237, 0.2488, 0.8889], ["O", 0.6439, 0.144, 0.9752], ["O", 0.1611, 0.0079, 0.695], ["O", 0.7996, 0.7503, 0.4226], ["Sr", 0.9761, 0.9922, 0.7108], ["Sr", 0.2368, 0.5128, 0.4192], ["Sr", 0.9644, 0.0242, 0.5853], ["Sr", 0.9983, 0.9931, 0.9515], ["Sr", 0.2565, 0.2295, 0.9431], ["Sr", 0.6141, 0.275, 0.7851], ["O", 0.0499, 0.8342, 0.6022], ["Sr", 0.5897, 0.6362, 0.5271], ["Sr", 0.3458, 0.9162, 0.7043], ["O", 0.7841, 0.5672, 0.9495], ["O", 0.5734, 0.7107, 0.9544], ["O", 0.7057, 0.1609, 0.8927], ["Sr", 0.7022, 0.3582, 0.4792], ["O", 0.9003, 0.4233, 0.4774], ["O", 0.0187, 0.7637, 0.4773], ["O", 0.1457, 0.6396, 0.6777], ["Sr", 0.4698, 0.8032, 0.9108], ["Sr", 0.2575, 0.5736, 0.5464], ["O", 0.1088, 0.1356, 0.6071], ["Sr", 0.4085, 0.1641, 0.6273], ["O", 0.6799, 0.4825, 0.5956], ["Sr", 0.8257, 0.7934, 0.4904], ["Sr", 0.2158, 0.9691, 0.7676], ["Sr", 0.8127, 0.0046, 0.8735], ["O", 0.5394, 0.7666, 0.5784], ["Sr", 0.0376, 0.2033, 0.8865], ["Sr", 0.5098, 0.2329, 0.4224], ["O", 0.9278, 0.0113, 0.6495], ["Sr", 0.2427, 0.9886, 0.8948], ["O", 0.5336, 0.0556, 0.6577], ["O", 0.0134, 0.9653, 0.7705], ["O", 0.8829, 0.3733, 0.981], ["O", 0.5168, 0.6505, 0.8748], ["Sr", 0.4649, 0.4875, 0.8429], ["Sr", 0.1908, 0.7694, 0.9432], ["Sr", 0.1305, 0.327, 0.6092], ["O", 0.328, 0.8594, 0.6457], ["O", 0.6499, 0.6031, 0.391], ["O", 0.4339, 0.5489, 0.4228], ["O", 0.2024, 0.0071, 0.9531], ["Sr", 0.8052, 0.5441, 0.4321], ["O", 0.8748, 0.8088, 0.7067], ["O", 0.6212, 0.4117, 0.8749], ["Sr", 0.855, 0.4338, 0.6437], ["Sr", 0.7932, 0.5289, 0.7606], ["Sr", 0.4082, 0.8532, 0.5459], ["O", 0.9294, 0.3619, 0.5868], ["O", 0.3517, 0.0917, 0.7374], ["Sr", 0.4661, 0.7128, 0.7616]]}, "structure_after_r2scan": {"lattice_angstrom": [[12.219, 0.0, 0.0], [0.0, 12.219, 0.0], [0.0, 0.0, 40.466]], "sites_fractional": [["In", 0.0284, 0.0367, 0.3821], ["In", 0.2386, 0.2393, 0.3825], ["In", 0.9895, 0.4899, 0.3749], ["In", 0.2864, 0.7723, 0.3806], ["In", 0.4873, 0.9702, 0.3814], ["In", 0.7654, 0.2755, 0.3781], ["In", 0.5054, 0.5233, 0.3796], ["In", 0.743, 0.73, 0.3768], ["As", 0.132, 0.3745, 0.341], ["As", 0.3731, 0.1162, 0.3447], ["As", 0.1323, 0.884, 0.345], ["As", 0.3743, 0.6296, 0.339], ["As", 0.6129, 0.374, 0.343], ["As", 0.8764, 0.1284, 0.3425], ["As", 0.6319, 0.8754, 0.3417], ["As", 0.8811, 0.6284, 0.3377], ["In", 0.0012, 0.2517, 0.3029], ["In", 0.2507, 0.001, 0.3028], ["In", 0.0088, 0.7591, 0.3029], ["In", 0.2507, 0.5013, 0.3019], ["In", 0.4948, 0.2439, 0.3039], ["In", 0.7539, 0.0032, 0.3028], ["In", 0.5037, 0.7525, 0.3022], ["In", 0.7464, 0.4978, 0.3032], ["As", 0.125, 0.125, 0.2642], ["As", 0.375, 0.375, 0.2642], ["As", 0.125, 0.625, 0.2642], ["As", 0.375, 0.875, 0.2642], ["As", 0.625, 0.125, 0.2642], ["As", 0.875, 0.375, 0.2642], ["As", 0.625, 0.625, 0.2642], ["As", 0.875, 0.875, 0.2642], ["In", 0.0, 0.0, 0.2265], ["In", 0.25, 0.25, 0.2265], ["In", 0.0, 0.5, 0.2265], ["In", 0.25, 0.75, 0.2265], ["In", 0.5, 0.0, 0.2265], ["In", 0.75, 0.25, 0.2265], ["In", 0.5, 0.5, 0.2265], ["In", 0.75, 0.75, 0.2265], ["As", 0.125, 0.375, 0.1887], ["As", 0.375, 0.125, 0.1887], ["As", 0.125, 0.875, 0.1887], ["As", 0.375, 0.625, 0.1887], ["As", 0.625, 0.375, 0.1887], ["As", 0.875, 0.125, 0.1887], ["As", 0.625, 0.875, 0.1887], ["As", 0.875, 0.625, 0.1887], ["In", 0.0, 0.25, 0.151], ["In", 0.25, 0.0, 0.151], ["In", 0.0, 0.75, 0.151], ["In", 0.25, 0.5, 0.151], ["In", 0.5, 0.25, 0.151], ["In", 0.75, 0.0, 0.151], ["In", 0.5, 0.75, 0.151], ["In", 0.75, 0.5, 0.151], ["As", 0.125, 0.125, 0.1132], ["As", 0.375, 0.375, 0.1132], ["As", 0.125, 0.625, 0.1132], ["As", 0.375, 0.875, 0.1132], ["As", 0.625, 0.125, 0.1132], ["As", 0.875, 0.375, 0.1132], ["As", 0.625, 0.625, 0.1132], ["As", 0.875, 0.875, 0.1132], ["In", 0.9984, 0.0014, 0.0735], ["In", 0.2578, 0.2411, 0.075], ["In", 0.9963, 0.502, 0.0771], ["In", 0.2524, 0.7453, 0.0735], ["In", 0.4995, 0.0006, 0.0738], ["In", 0.7526, 0.2498, 0.0727], ["In", 0.4993, 0.4995, 0.0729], ["In", 0.7439, 0.7569, 0.0749], ["As", 0.1184, 0.3659, 0.0437], ["As", 0.3788, 0.1236, 0.0317], ["As", 0.1287, 0.8727, 0.0358], ["As", 0.3643, 0.6093, 0.0329], ["As", 0.6268, 0.3801, 0.0328], ["As", 0.8877, 0.1357, 0.0346], ["As", 0.6186, 0.8741, 0.0341], ["As", 0.873, 0.6271, 0.039], ["In", 0.02, 0.282, 0.9918], ["In", 0.2778, 0.9671, 0.9957], ["In", 0.0132, 0.726, 0.0007], ["In", 0.2035, 0.493, 0.9987], ["In", 0.5142, 0.2463, 0.9925], ["In", 0.7348, 0.0288, 0.002], ["In", 0.4829, 0.7467, 0.9969], ["In", 0.7743, 0.495, 0.9972], ["O", 0.2431, 0.7652, 0.5328], ["O", 0.2758, 0.8028, 0.7605], ["Sr", 0.8657, 0.5573, 0.5726], ["O", 0.9382, 0.1961, 0.7222], ["O", 0.9604, 0.968, 0.4236], ["O", 0.6793, 0.1167, 0.7616], ["Sr", 0.6673, 0.7818, 0.7046], ["O", 0.5381, 0.8931, 0.732], ["O", 0.8222, 0.4612, 0.7082], ["O", 0.0495, 0.5809, 0.5484], ["O", 0.7366, 0.2715, 0.532], ["Sr", 0.3294, 0.1525, 0.8387], ["Sr", 0.5639, 0.5162, 0.7054], ["O", 0.4365, 0.3064, 0.8201], ["O", 0.7393, 0.2249, 0.4266], ["Sr", 0.8036, 0.2322, 0.9426], ["Sr", 0.7462, 0.2769, 0.7143], ["Sr", 0.5378, 0.9614, 0.4789], ["Sr", 0.3684, 0.4052, 0.763], ["Sr", 0.2825, 0.7345, 0.4755], ["Sr", 0.0528, 0.7837, 0.5456], ["O", 0.1038, 0.1678, 0.4052], ["Sr", 0.4295, 0.4527, 0.4813], ["Sr", 0.3196, 0.7923, 0.8286], ["O", 0.2042, 0.715, 0.42], ["Sr", 0.0267, 0.9922, 0.4807], ["Sr", 0.623, 0.9399, 0.7851], ["Sr", 0.0196, 0.9743, 0.8337], ["O", 0.5548, 0.3376, 0.7343], ["Sr", 0.6072, 0.5296, 0.9206], ["Sr", 0.5359, 0.2033, 0.5368], ["O", 0.9965, 0.9968, 0.8923], ["Sr", 0.2234, 0.1909, 0.7089], ["O", 0.2184, 0.9814, 0.8284], ["O", 0.0035, 0.1852, 0.951], ["O", 0.219, 0.1995, 0.8852], ["O", 0.2793, 0.7954, 0.8903], ["Sr", 0.8925, 0.8216, 0.6451], ["O", 0.8707, 0.392, 0.3961], ["O", 0.2888, 0.2755, 0.6583], ["Sr", 0.9549, 0.2725, 0.4415], ["O", 0.7116, 0.8608, 0.6294], ["O", 0.6456, 0.639, 0.7456], ["Sr", 0.6698, 0.6654, 0.6179], ["O", 0.5486, 0.6777, 0.6647], ["O", 0.7855, 0.9775, 0.9562], ["O", 0.2416, 0.5404, 0.4818], ["Sr", 0.7596, 0.0156, 0.4246], ["Sr", 0.5112, 0.8683, 0.6373], ["O", 0.98, 0.6079, 0.7567], ["O", 0.905, 0.1416, 0.8391], ["O", 0.4468, 0.285, 0.9479], ["O", 0.5184, 0.2735, 0.4803], ["Sr", 0.5946, 0.0258, 0.926], ["Sr", 0.7261, 0.0598, 0.6409], ["O", 0.7778, 0.2489, 0.6553], ["Sr", 0.7276, 0.2856, 0.5927], ["O", 0.1452, 0.3795, 0.9639], ["O", 0.7288, 0.9579, 0.4787], ["Sr", 0.953, 0.6296, 0.6989], ["O", 0.4355, 0.0613, 0.8877], ["O", 0.2686, 0.5294, 0.6138], ["O", 0.0444, 0.384, 0.6673], ["Sr", 0.9663, 0.4857, 0.9369], ["O", 0.64, 0.5463, 0.4753], ["Sr", 0.1556, 0.9574, 0.6429], ["Sr", 0.2326, 0.4489, 0.6811], ["O", 0.6656, 0.8612, 0.8982], ["O", 0.1972, 0.3747, 0.736], ["Sr", 0.5585, 0.6922, 0.4417], ["O", 0.4788, 0.7747, 0.4928], ["Sr", 0.01, 0.7626, 0.4205], ["Sr", 0.6507, 0.7543, 0.8485], ["O", 0.7877, 0.8699, 0.8175], ["Sr", 0.7953, 0.0832, 0.5207], ["Sr", 0.9341, 0.3194, 0.5304], ["O", 0.4169, 0.8405, 0.4058], ["O", 0.3648, 0.8411, 0.972], ["O", 0.9337, 0.9404, 0.5303], ["O", 0.8919, 0.6244, 0.6319], ["O", 0.7756, 0.075, 0.5827], ["O", 0.8988, 0.3519, 0.9007], ["Sr", 0.9696, 0.1955, 0.6596], ["Sr", 0.2009, 0.6258, 0.7485], ["O", 0.7895, 0.3415, 0.7885], ["O", 0.3298, 0.3241, 0.4153], ["O", 0.975, 0.7872, 0.9554], ["Sr", 0.005, 0.3803, 0.7299], ["Sr", 0.0444, 0.5643, 0.4867], ["O", 0.5071, 0.8147, 0.8143], ["O", 0.4405, 0.5009, 0.5393], ["Sr", 0.7821, 0.3127, 0.8563], ["Sr", 0.8691, 0.1508, 0.781], ["O", 0.1214, 0.6189, 0.9761], ["Sr", 0.9017, 0.7958, 0.7711], ["Sr", 0.476, 0.4529, 0.5948], ["Sr", 0.3421, 0.6653, 0.6614], ["O", 0.5564, 0.0415, 0.4218], ["O", 0.3569, 0.5752, 0.7961], ["O", 0.0221, 0.5527, 0.4213], ["Sr", 0.0952, 0.6387, 0.6221], ["O", 0.7686, 0.7145, 0.5456], ["Sr", 0.7619, 0.7773, 0.9467], ["Sr", 0.5281, 0.1013, 0.7204], ["Sr", 0.6915, 0.891, 0.5681], ["O", 0.513, 0.2651, 0.5918], ["O", 0.954, 0.168, 0.4918], ["O", 0.3739, 0.5612, 0.7158], ["O", 0.5342, 0.0059, 0.536], ["Sr", 0.5159, 0.2476, 0.8909], ["O", 0.6381, 0.1439, 0.9765], ["O", 0.1555, 0.0054, 0.7014], ["O", 0.7966, 0.7482, 0.4256], ["Sr", 0.966, 0.9928, 0.7134], ["Sr", 0.2368, 0.5122, 0.4214], ["Sr", 0.9677, 0.0232, 0.5884], ["Sr", 0.9907, 0.9882, 0.9507], ["Sr", 0.251, 0.2227, 0.9423], ["Sr", 0.6039, 0.2768, 0.7878], ["O", 0.0494, 0.8328, 0.6058], ["Sr", 0.5901, 0.6324, 0.5303], ["Sr", 0.3411, 0.9096, 0.711], ["O", 0.7805, 0.5666, 0.9508], ["O", 0.5674, 0.7013, 0.956], ["O", 0.6975, 0.1595, 0.8947], ["Sr", 0.7022, 0.3529, 0.4811], ["O", 0.899, 0.4231, 0.4796], ["O", 0.0197, 0.766, 0.4796], ["O", 0.144, 0.6382, 0.6816], ["Sr", 0.4676, 0.7889, 0.91], ["Sr", 0.256, 0.5727, 0.5486], ["O", 0.1119, 0.1343, 0.6132], ["Sr", 0.4121, 0.1657, 0.6304], ["O", 0.6796, 0.4847, 0.5971], ["Sr", 0.8266, 0.796, 0.4934], ["Sr", 0.198, 0.9801, 0.7685], ["Sr", 0.7997, 0.0015, 0.8723], ["O", 0.5362, 0.7661, 0.5819], ["Sr", 0.0234, 0.2012, 0.8874], ["Sr", 0.5099, 0.2321, 0.4244], ["O", 0.925, 0.0097, 0.6522], ["Sr", 0.2461, 0.9924, 0.8923], ["O", 0.5332, 0.0531, 0.6613], ["O", 0.997, 0.9666, 0.7732], ["O", 0.8827, 0.3768, 0.9805], ["O", 0.5241, 0.638, 0.8791], ["Sr", 0.453, 0.4953, 0.8437], ["Sr", 0.1883, 0.7738, 0.9413], ["Sr", 0.1385, 0.3282, 0.6145], ["O", 0.3248, 0.8575, 0.6527], ["O", 0.6489, 0.601, 0.3935], ["O", 0.4327, 0.5502, 0.4248], ["O", 0.2001, 0.0037, 0.9522], ["Sr", 0.8033, 0.5409, 0.4346], ["O", 0.8682, 0.8085, 0.7098], ["O", 0.6124, 0.4055, 0.8735], ["Sr", 0.8581, 0.4344, 0.6469], ["Sr", 0.7936, 0.5224, 0.7641], ["Sr", 0.4097, 0.8523, 0.5475], ["O", 0.9304, 0.3635, 0.5906], ["O", 0.3482, 0.0898, 0.7412], ["Sr", 0.4637, 0.7084, 0.7639]]}, "definitions": "The barrier for holes is the channel's valence edge less the insulator's, and that for electrons is the insulator's conduction edge less the channel's. By our own rule, the glass's valence edge passes over one filled level for every 20 anions, which in oxides usually puts it 0.2 to 0.7 eV under the highest, and with nitrogen can put it further. Its conduction edge passes over up to as many empty levels that are spread over fewer than ten atoms.", "run_times": ["r²SCAN and HSE06 on the channel's crystal in our DFT code (8 atoms): 52 s on 16 vCPUs (AMD EPYC).", "melt, quench and vibrations of the glass with PET-MAD, 6 runs (100 atoms): 852 to 1,405 s each on 4 vCPUs (AMD EPYC, Intel Xeon).", "r²SCAN relaxation of the glass in our DFT code, 6 runs (100 atoms): 129 to 1,080 s each on 16 vCPUs (AMD EPYC, Intel Xeon).", "levels of the glass in our DFT code, once with HSE06 and twice with dielectric-dependent PBE0, 6 runs (100 atoms): 289 to 394 s each on 16 vCPUs (AMD EPYC, Intel Xeon).", "melt and quench of the insulator on the channel with PET-MAD, 10 runs (250 atoms): 715 to 1,162 s each on 16 vCPUs (AMD EPYC, Intel Xeon).", "r²SCAN relaxation of the stack in our DFT code, 10 runs (250 atoms): 519 to 1,511 s each on 16 vCPUs (Intel Xeon)."]}